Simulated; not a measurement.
{"formula": "SrTb2S4", "space_group": "Pnma", "property": "electric field gradients and quadrupole couplings", "method": {"name": "r²SCAN", "program": "our DFT code", "known_error": "In our tests on 74 crystals, 83 quadrupole couplings of various elements lay typically 10% from the measured ones, and within 25% four times in five, though small ones can be far off."}, "notes": ["The gradients are for atoms at rest. Vzz is the tensor's principal value of largest size. A coupling is the size of eQVzz/h, for the isotope's tabulated quadrupole moment Q (Stone, IAEA, INDC(NDS)-0833, 2021). A site's number counts its element's sites in the structure's order.", "Any hyperfine field from the 4f moments of Tb is left out.", "The remaining notes are on the crystal's structure and ground state.", "Tb is calculated as trivalent, with its 4f electrons held in the core, so their moment and levels are left out. Its PAW file is pslibrary's, regenerated with an added f projector that was set by agreement with VASP.", "The gap in r²SCAN is usually too narrow, but the 4f levels that are left out, above all Pr's and Tb's, can really lie inside a wide gap, and make the real one narrower still."], "caution": "Some of these results are doubtful; see the notes after them.", "structure": {"cell": {"a": 12.038, "b": 4.007, "c": 14.391}, "sites": [["Sr", "4c", 0.2428, 0.25, 0.1614], ["Tb", "4c", 0.0691, 0.25, 0.39], ["Tb", "4c", 0.0807, 0.25, 0.8988], ["S", "4c", 0.0852, 0.25, 0.579], ["S", "4c", 0.2922, 0.25, 0.8242], ["S", "4c", 0.3692, 0.25, 0.5268], ["S", "4c", 0.478, 0.25, 0.284]], "relaxed_in": "r²SCAN", "starting_structure": "a calculated one from the Materials Project"}, "values": {"sites": {"Sr": {"Vzz_1e21_V_per_m2": 0.25, "asymmetry": 0.79, "isotope": "87Sr", "quadrupole_coupling_size_MHz": 1.86, "highest_NQR_line_MHz": 0.294}, "Tb1": {"Vzz_1e21_V_per_m2": null}, "Tb2": {"Vzz_1e21_V_per_m2": null}, "S1": {"Vzz_1e21_V_per_m2": -1.97, "asymmetry": 0.66, "Vzz_axis": "at 23° to its shortest bond (to Tb)", "isotope": "33S", "quadrupole_coupling_size_MHz": 3.31, "highest_NQR_line_MHz": 1.77}, "S2": {"Vzz_1e21_V_per_m2": -1.78, "asymmetry": 0.19, "Vzz_axis": "towards a neighbouring Tb", "isotope": "33S", "quadrupole_coupling_size_MHz": 2.98, "highest_NQR_line_MHz": 1.5}, "S3": {"Vzz_1e21_V_per_m2": -1.09, "asymmetry": 0.16, "Vzz_axis": "towards a neighbouring Tb", "isotope": "33S", "quadrupole_coupling_size_MHz": 1.84, "highest_NQR_line_MHz": 0.922}, "S4": {"Vzz_1e21_V_per_m2": -2.28, "asymmetry": 0.58, "Vzz_axis": "along b", "isotope": "33S", "quadrupole_coupling_size_MHz": 3.83, "highest_NQR_line_MHz": 2.02}}}, "ground_state": {"method": "r²SCAN", "program": "our DFT code", "energy_above_hull_meV_per_atom": 0, "magnetic_order_without_4f_moments": "none"}, "notes_on_the_results": {"notes": ["In 10²¹ V/m², Vzz comes out as +7.35 (asymmetry 0.86) at Tb1 and −2.32 (asymmetry 0.79) at Tb2. That isn't given as a value, since the 4f electrons are frozen as a round shell, which leaves out their own gradient.", "By Löwdin's projections, S1's p orbital along the axis of Vzz holds 1.62 electrons, and the two across it 1.59 each on average; S2's p orbital along the axis of Vzz holds 1.62 electrons, and the two across it 1.61 each on average; S4's p orbital along the axis of Vzz holds 1.63 electrons, and the two across it 1.59 each on average. These counts move charge from anions to cations, so they compare only between sites with like neighbours, and to about 0.03 electron. In our tests an imbalance of under 0.2 electron followed the gradient poorly.", "Where the asymmetry is near 1, Vzz's sign and axis say little."]}, "run_times": {"this_property": ["Our DFT code, r²SCAN single point with electric field gradients (28 atoms, 81 k-points): 16 s on 16 vCPUs (AMD EPYC).", "Our DFT code, r²SCAN single point (28 atoms, 81 k-points): 23 s on 16 vCPUs (AMD EPYC).", "Together these used 10 vCPU-minutes."]}}